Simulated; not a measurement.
{"formula": "Ni3PS", "space_group": "P2_1/m", "property": "orbital make-up of the electronic states", "method": {"name": "r²SCAN, with Löwdin's projections of the states", "program": "our DFT code", "known_error": "In our tests on 61 crystals, our DFT code and VASP agreed within 0.05 eV on a centre and 1 point on a share nine times in ten, but another choice of orbitals often changes a share by 10 to 60% of itself, and typically moves a centre by 0.1 eV, or by 0.3 for an early metal's d and 0.7 for a metal's p."}, "notes": ["Our DFT code projects the states on free atoms' orbitals, made orthogonal by Löwdin's method, and our own script averages over energy, so counts and shares are approximate.", "A shell's centre is the mean energy of the middle 80% of its filled states, over all its element's atoms, and its marks are the means around their 10% and 90% points. Its count includes its share of the bonds, so a formally empty shell has one too.", "Energies are from the Fermi level, and states are counted down to −12 eV, or −17 for P 3p and S 3p. A shell may have gaps between its marks, so its centre is a mean and needn't be a level. Weight in a distant band can pull a mark far out, and the centre too.", "Densities of states are of both spins, and are converged to about 5%, except beside narrow peaks and in dips. Those at the Fermi level are averaged over about 0.1 eV, so beside a steep edge they take in its tail.", "The rest of the states lies in shells that aren't named, such as most elements' outer s, or in no orbital, as between the atoms. Most metals' empty p shells aren't projected on, so their neighbours' counts and shares take in part of that weight."], "values": {"filled_shells": {"Ni 3d": {"electrons_per_atom": 8.8, "centre_eV": -2.45, "lower_mark_eV": -4.8, "upper_mark_eV": -0.9}, "P 3p": {"electrons_per_atom": 3.8, "centre_eV": -5.41, "lower_mark_eV": -7.2, "upper_mark_eV": -2.3}, "S 3p": {"electrons_per_atom": 4.6, "centre_eV": -5.14, "lower_mark_eV": -7.0, "upper_mark_eV": -1.2}}, "states_at_the_fermi_level_per_eV_per_atom": 0.77, "mean_states_per_eV_per_atom_in_ranges_from_the_fermi_level": {"−1.5 to 0 eV": 0.79, "−0.3 to 0 eV": 0.8, "0 to 0.3 eV": 0.7, "0 to 1.5 eV": 0.54}, "shares_at_the_fermi_level_percent": {"Ni 3d": 67, "S 3p": 15, "P 3p": 11, "the rest": 7}, "states_at_the_fermi_level_per_eV_per_atom_of_its_element": {"Ni 3d": 0.86, "P 3p": 0.42, "S 3p": 0.56}}, "structure": {"cell": {"a": 5.087, "b": 3.664, "c": 7.343, "beta": 91.03}, "sites": [["Ni", "2e", 0.0003, 0.25, 0.3732], ["Ni", "2e", 0.5024, 0.25, 0.3781], ["Ni", "2e", 0.9986, 0.25, 0.8732], ["P", "2e", 0.2515, 0.25, 0.6273], ["S", "2e", 0.2495, 0.25, 0.1276]], "relaxed_in": "r²SCAN", "starting_structure": "a calculated one from the Alexandria database"}, "ground_state": {"method": "r²SCAN", "program": "our DFT code", "energy_above_hull_meV_per_atom": 69, "magnetic_order": "none"}, "notes_on_the_results": {"notes": ["Within 1.5 eV of the Fermi level the density of states, per eV and atom and averaged over about 0.1 eV, is highest (1.58) at the lower end of that range. Within 1.5 eV of the Fermi level it is lowest (0.39) at +1.40 eV."]}, "run_times": {"this_property": ["Our DFT code, r²SCAN single point with density of states (10 atoms, 350 k-points, 2,106-point k-mesh for the density of states): 31 s on 16 vCPUs (AMD EPYC)."]}}